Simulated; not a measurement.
{"formula": "FePd8Au3", "space_group": "P-1", "property": "magnetic ground state among collinear orders", "method": {"name": "r²SCAN", "program": "dft", "known_error": "On metals of V to Ni other than oxides and halides in our tests, it told rightly whether a magnet has a net moment or is an antiferromagnet in 82 of 96, made strong magnets' net moments 14% too large on average, and gave moments to 13 of 22 that have no magnetic order. Its competing phases and elements may have used any of our builds. Put on one zero, their energies agreed within 0.13 meV per atom in nine of ten, but about one magnetic run in fifty ended in another state."}, "notes": ["The moments are spins alone, and a site's is that within a sphere whose radius is about 0.4 of its atom's shortest bond.", "A label such as Pd1 counts that element's sites, in the structure's order.", "The values with spin–orbit coupling rest on a further run, with no atom moved and the spins started along c. All the others leave it out.", "Moments that are too large can reverse the polarisation's sign, as they do in iron.", "r²SCAN puts the magnetic metals Cr, Fe and Co too low in energy beside many of their compounds, so one that has been made can seem unstable, most of all where that element is among its competing phases.", "In our tests r²SCAN made most magnetic metals' net moments too large, a few by over half. A weak moment can be several times too large, and even a large one may not be real."], "caution": "Some of these results are doubtful; see the notes after them.", "structure": {"cell": {"a": 4.824, "b": 4.837, "c": 8.362, "alpha": 90, "beta": 106.43, "gamma": 99}, "sites": [["Fe", "1a", 0, 0, 0], ["Pd", "2i", 0.0043, 0.0012, 0.6754], ["Pd", "2i", 0.0042, 0.4962, 0.8397], ["Pd", "2i", 0.4958, 0.7556, 0.0808], ["Pd", "2i", 0.4993, 0.7529, 0.4155], ["Au", "1g", 0, 0.5, 0.5], ["Au", "2i", 0.4909, 0.2503, 0.2457]], "relaxed_in": "r²SCAN", "starting_structure": "a calculated one from the Alexandria database"}, "values": {"magnetic_order": "ferromagnetic", "kind_of_order_is_decided_in_this_method": true, "net_moment_μB_per_formula_unit": 5.13, "magnetisation_T": 0.32, "site_moments_μB": {"Fe": 3.63, "Pd1": 0.19, "Pd2": 0.21, "Pd3": 0.23, "Pd4": 0.14, "Au1": 0.03, "Au2": 0.05}, "spin_polarisation_at_fermi_level_percent": -45, "with_spin_orbit": {"sizes_of_spin_moments_μB": {"Fe": 3.63, "Pd": 0.19}, "net_spin_moment_μB_per_formula_unit": 5.12}, "without_it_on_the_same_k_points": {"sizes_of_spin_moments_μB": {"Fe": 3.63, "Pd": 0.2}, "net_spin_moment_μB_per_formula_unit": 5.2}, "list_of_orders": [{"order": "parallel spins", "energy_meV_per_magnetic_atom": 0}, {"order": "spins opposed in none of the Fe–Fe pairs at 4.83 Å, none at 6.28 Å and all at 8.36 Å", "energy_meV_per_magnetic_atom": 14.8}, {"order": "spins opposed in half of the Fe–Fe pairs at 4.83 Å, none at 6.28 Å and none at 8.36 Å", "energy_meV_per_magnetic_atom": 39}, {"order": "spins opposed in half of the Fe–Fe pairs at 4.83 Å, all at 6.28 Å and all at 8.36 Å", "energy_meV_per_magnetic_atom": 44}, {"order": "spins opposed in all of the Fe–Fe pairs at 4.83 Å, none at 6.28 Å and all at 8.36 Å", "energy_meV_per_magnetic_atom": 61}]}, "ground_state": {"method": "r²SCAN", "program": "dft", "energy_above_hull_meV_per_atom": 21}, "notes_on_the_results": {"notes": ["By their coarse meshes of k-points, the list's energies can be several meV off.", "The polarisation is averaged over about 0.1 eV, and is negative since it favours the minority spin.", "This is the lowest state found from ten collinear starts. The list's distances and energies, per Fe, are from rougher runs with fewer k-points, on the structure relaxed from parallel spins. With the two compared states relaxed and with the full k-points, the best other state lies 10.8 meV per Fe higher. The list leaves out further states, from +45 up."]}}